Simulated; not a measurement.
{"material": "amorphous Si₆₈Ca₃₂ oxynitride with 54% N", "nominal_atomic_percent": {"Ca": 13.78, "N": 30.75, "O": 26.2, "Si": 29.27}, "how_its_cells_were_made": "The learned potential PET-MAD-S 1.6 cooled 6 melts of about 98 atoms (starting temperature 3600 to 4200 K) at 80 to 93 K/ps, with its pressure corrected to DFT's, to 45% of their starting temperature, and then to 300 K in a few ps. VASP, in r²SCAN+rVV10 without spin, then relaxed each glass's atoms and volume at 0 K. Springs kept the hot anions from pairing. So fast a quench leaves more disorder than a real glass has, and the composition may really crystallise or unmix.", "cell": "Number 6 of 6. One cell's values scatter about the glass's.", "atoms_in_the_cell": {"Ca": 14, "N": 30, "O": 25, "Si": 28}, "structure": {"method": "A learned potential's quench, last relaxed in r²SCAN+rVV10 by our DFT code.", "cubic_cell_side_angstrom": 10.61, "positions_angstrom": {"Ca": [[4.95, 6.69, 6.14], [7.53, 5.89, 10.51], [9.56, 8.41, 9.92], [2.48, 1.32, 7.01], [7.41, 3.96, 7.6], [1.35, 6.05, 6.06], [2.09, 3.55, 10.13], [10.46, 3.19, 2.84], [5.9, 4.69, 3.64], [5.68, 0.27, 5.46], [9.21, 0.17, 6.11], [7.19, 8.42, 2.85], [2.17, 6.94, 9.32], [2.68, 10.35, 0.19]], "N": [[9.57, 6.8, 5.47], [4.93, 8.81, 3.19], [5.32, 8.87, 7.05], [3.77, 5.39, 10.09], [0.24, 7.52, 3.1], [9.96, 4.37, 7.26], [9.22, 9.53, 4.02], [0.75, 8.93, 5.63], [2.93, 2.31, 4.21], [6.59, 2.01, 9.05], [2.56, 9.02, 7.33], [2.42, 3.49, 1.79], [5.77, 7.33, 0.62], [3.96, 8.69, 9.6], [9.11, 5.22, 3.18], [3.43, 0.68, 2.39], [8.73, 3.92, 9.81], [0.02, 9.97, 8.37], [8.81, 6.29, 8.63], [7.11, 2.36, 1.0], [9.16, 1.26, 2.38], [9.84, 2.64, 5.05], [6.83, 9.44, 9.45], [6.41, 0.41, 3.07], [3.59, 6.21, 2.24], [3.06, 7.52, 4.8], [8.88, 1.07, 9.54], [8.27, 8.44, 7.05], [4.17, 0.59, 8.37], [3.15, 10.47, 5.17]], "O": [[2.47, 8.74, 2.31], [9.08, 7.01, 1.12], [5.75, 5.36, 8.04], [1.86, 4.84, 4.03], [4.98, 2.91, 2.5], [1.03, 8.02, 0.28], [6.99, 6.65, 4.29], [4.06, 3.28, 8.29], [7.25, 0.06, 7.35], [0.87, 0.6, 3.64], [0.15, 1.73, 7.4], [5.78, 4.75, 1.06], [4.5, 2.42, 10.61], [3.18, 5.77, 7.51], [0.68, 5.11, 9.51], [1.71, 3.49, 6.22], [5.15, 10.12, 0.8], [4.21, 4.49, 5.17], [7.32, 2.09, 6.01], [0.11, 9.84, 1.65], [7.45, 2.9, 3.54], [1.16, 1.44, 9.81], [7.76, 4.56, 5.39], [0.29, 7.45, 7.72], [0.75, 5.42, 1.72]], "Si": [[2.79, 3.79, 4.96], [8.19, 2.97, 5.0], [5.43, 8.79, 10.43], [0.95, 8.44, 1.83], [10.19, 8.23, 4.54], [9.22, 7.11, 7.21], [10.52, 0.93, 8.92], [4.24, 5.01, 8.49], [0.01, 3.13, 6.46], [8.42, 5.87, 4.55], [7.53, 1.56, 2.51], [5.61, 3.1, 1.01], [4.08, 9.45, 8.11], [9.83, 4.89, 8.87], [2.23, 5.07, 2.39], [2.48, 0.66, 3.89], [3.42, 2.41, 2.56], [10.04, 0.0, 2.96], [7.35, 0.45, 8.94], [0.85, 8.97, 7.36], [10.01, 6.27, 2.24], [8.02, 2.48, 10.16], [3.58, 7.8, 3.19], [2.54, 8.94, 5.55], [4.63, 6.06, 0.76], [4.99, 10.32, 2.43], [4.86, 1.98, 9.01], [6.87, 9.03, 7.68]]}}, "density": {"method": "The volume that VASP's r²SCAN+rVV10 gave after the learned potential's quench.", "known_error": "It was 4% from the measured density (root mean square) in 45 oxide glasses and dense films.", "g_per_cm3": 3.01}, "thermal_conductivity": {"method": "Calculated by the harmonic theory of Allen and Feldman, in r²SCAN+rVV10 without spin, by our plane-wave PAW DFT code. That relaxed the cell's atoms again at its volume, to 0.003 eV/Å, and found its force constants by perturbation theory, at 500 eV and Γ. They were interpolated to 4×4×4 wavevectors, with the long-ranged forces of the Born charges. A mode's diffusivity sums its couplings to the others by the heat flux, and we gave that sum's delta function a Gaussian's standard deviation of 1.5 meV, which is four spacings of the lower half of the modes. The modes have Bose–Einstein statistics, and the structure is frozen at every temperature. Anharmonicity, the long free paths of sound waves, any electrons' heat and a film's interfaces are left out.", "known_error": "It usually reads low, and it failed its check on films. For about 55 bulk oxide glasses at room temperature, it gave a median 0.8 of the measured value, and 0.65 to 1.1 for eight in ten. About a quarter of those were measured as diffusivities, which we multiplied by our own heat capacities. For 19 oxide and nitride films the median was 0.8 too, but that range was 0.5 to 1.6, and it predicted the changes between one laboratory's films no better than assuming none. In–Zn and In–Ga–Zn oxides read 0.45 to 0.75, and no oxide of Hf or Zr could be checked. Other temperatures are nearly unchecked, and the cold values can be much lower still, as Si₃N₄'s was at 100 K.", "at_300_k_w_per_m_k": 1.02, "along_x_y_and_z_at_300_k_w_per_m_k": [1.01, 1.13, 0.926], "by_temperature_w_per_m_k": {"100 K": 0.462, "150 K": 0.676, "200 K": 0.829, "250 K": 0.94, "300 K": 1.02, "400 K": 1.13, "500 K": 1.2, "600 K": 1.24}}, "dielectric_response": {"method": "Perturbation theory in r²SCAN+rVV10 by our DFT code, on a shifted 2×2×2 mesh, with the ions' part from the harmonic modes at Γ. One soft mode can dominate that part in a cell.", "known_error": "These weren't themselves checked against measurements. In 356 oxide cells both constants were a median 2% above those of a method in VASP, whose static constant erred by about 25% against measured oxides. That one was 1.6 to 1.8 times too high for five of nine films with much La or Zr, and only 0.4 to 0.6 of the four highest measured constants, those of Nb₂O₅, SrTa₂O₆, LaLuO₃ and a bismuth borate.", "electronic_dielectric_constant": 3.54, "static_dielectric_constant": 11.4, "mean_born_charges_e": {"Ca": 2.42, "N": -2.36, "O": -2.02, "Si": 3.12}}, "run_times": ["r²SCAN+rVV10 relaxation, perturbation theory with a field and Allen–Feldman sums in our DFT code (97 atoms): 476 s on 16 vCPUs (AMD EPYC)."]}